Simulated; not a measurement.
{"formula": "NaMgFe(SO4)3", "space_group": "R-3", "property": "orbital make-up of the electronic states", "method": {"name": "r²SCAN+U (U = 2.5 eV on Fe), with Löwdin's projections of the states", "program": "our DFT code", "known_error": "In our tests on eleven compounds of Cr to Ni, VASP's U, which acts on other orbitals than our DFT code's, gave the d states 1 to 9 points more of the valence edge, in one made the lowest empty state another band's, and moved the d states' centre up by up to 0.4 eV and the anion's p down by up to 0.6 in the five where those were compared, while another choice of orbitals often changes a share by 10 to 60% of itself."}, "notes": ["Our DFT code projects the states on free atoms' orbitals, made orthogonal by Löwdin's method, and our own script averages over energy, so counts and shares are approximate.", "A shell's centre is the mean energy of the middle 80% of its filled states, over all its element's atoms, and its marks are the means around their 10% and 90% points. Its count includes its share of the bonds, so a formally empty shell has one too.", "What a shell has below the lowest energy that is counted, as in the 2s bands of N, O and F, is left out, so its count can be short.", "Energies are from the valence-band top, and states are counted down to −12 eV. A shell may have gaps between its marks, so its centre is a mean and needn't be a level. Weight in a distant band can pull a mark far out, and the centre too.", "The U lowers the filled states of the shell that it acts on and raises the empty ones, so these figures depend on its size.", "The shares of the highest filled and the lowest empty state are means over any states that are degenerate with them. Those within 0.3 eV can differ, since a flatter band nearby can outweigh that state.", "The rest of the states lies in shells that aren't named, such as most elements' outer s, or in no orbital, as between the atoms. Most metals' empty p shells aren't projected on, so their neighbours' counts and shares take in part of that weight.", "The remaining notes are on the crystal's structure and ground state.", "In our tests on oxides, the gap in r²SCAN with a U missed measured ones by 0.5 eV on average, and was about as often too wide as too narrow.", "r²SCAN+U can choose the wrong magnetic order, or give one to a crystal that really has none."], "values": {"filled_shells": {"Fe 3d": {"electrons_per_atom": 5.6, "centre_eV": -6.13, "lower_mark_eV": -8.5, "upper_mark_eV": -2.3}, "S 3p": {"electrons_per_atom": 1.2, "centre_eV": -6.31, "lower_mark_eV": -7.8, "upper_mark_eV": -3.3}, "O 2p": {"electrons_per_atom": 5.0, "centre_eV": -3.07, "lower_mark_eV": -7.5, "upper_mark_eV": -0.5}}, "shares_within_0.3_eV_of_the_valence_band_top_percent": {"O 2p": 99, "the rest": 1}, "shares_within_0.3_eV_of_the_conduction_band_bottom_percent": {"Fe 3d": 89, "O 2p": 9, "S 3p": 1, "the rest": 1}, "shares_of_the_highest_filled_state_percent": {"O 2p": 99, "the rest": 1}, "shares_of_the_lowest_empty_state_percent": {"Fe 3d": 91, "O 2p": 6, "S 3p": 1, "the rest": 2}}, "structure": {"cell": {"a": 8.557, "c": 21.843}, "sites": [["Na", "3a", 0, 0, 0], ["Na", "3b", 0, 0, 0.5], ["Mg", "6c", 0, 0, 0.1456], ["Fe", "6c", 0, 0, 0.3524], ["S", "18f", -0.0012, 0.2934, 0.7498], ["O", "18f", 0.0194, 0.8109, 0.1955], ["O", "18f", 0.0262, 0.83, 0.9164], ["O", "18f", 0.015, 0.1869, 0.4136], ["O", "18f", 0.0037, 0.1993, 0.6933]], "relaxed_in": "r²SCAN+U (U = 2.5 eV on Fe)", "starting_structure": "a calculated one from the Materials Project"}, "ground_state": {"method": "r²SCAN+U", "program": "our DFT code", "energy_above_hull_meV_per_atom": 0, "magnetic_order": "antiferromagnetic"}, "run_times": {"this_property": ["Our DFT code, r²SCAN+U single point with density of states (36 atoms, 4×4×4 k-mesh, 8×8×8 k-mesh for the density of states, spin-polarised): 8.2 min on 16 vCPUs (Intel Xeon)."]}}